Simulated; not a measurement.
{"formula": "Y2Ti2Co15", "space_group": "R-3m", "property": "magnetic ground state among collinear orders", "method": {"name": "r²SCAN", "program": "dft", "known_error": "On metals of V to Ni other than oxides and halides in our tests, it told rightly whether a magnet has a net moment or is an antiferromagnet in 82 of 96, made strong magnets' net moments 14% too large on average, and gave moments to 13 of 22 that have no magnetic order. Its competing phases and elements may have used any of our builds. Put on one zero, their energies agreed within 0.13 meV per atom in nine of ten, but about one magnetic run in fifty ended in another state."}, "notes": ["The moments are spins alone, and a site's is that within a sphere whose radius is about 0.4 of its atom's shortest bond.", "A label such as Co1 counts that element's sites, in the structure's order.", "Moments that are too large can reverse the polarisation's sign, as they do in iron.", "r²SCAN puts the magnetic metals Cr, Fe and Co too low in energy beside many of their compounds, so one that has been made can seem unstable, most of all where that element is among its competing phases.", "In our tests r²SCAN made most magnetic metals' net moments too large, a few by over half. A weak moment can be several times too large, and even a large one may not be real."], "caution": "Some of these results are doubtful; see the notes after them.", "values": {"magnetic_order": "ferrimagnetic", "kind_of_order_is_decided_in_this_method": true, "net_moment_μB_per_formula_unit": 21.24, "magnetisation_T": 1.0, "site_moments_μB": {"Y": -0.24, "Ti": -0.75, "Co1": 1.64, "Co2": 1.84, "Co3": 1.75}, "spin_polarisation_at_fermi_level_percent": -40, "list_of_orders": [{"order": "the ground state's order (spins opposed in none of the Co1–Co2 pairs at 2.40 Å, none of the Co2–Co2 pairs at 2.42 Å and all of the Co1–Ti pairs at 2.53 Å)", "energy_meV_per_magnetic_atom": 0}, {"order": "spins opposed in half of the Co1–Co2 pairs at 2.40 Å, none of the Co2–Co2 pairs at 2.42 Å and all of the Co1–Ti pairs at 2.53 Å (0.3 to 0.6 μB on Ti)", "energy_meV_per_magnetic_atom": 126}, {"order": "spins opposed in half of the Co1–Co2 pairs at 2.40 Å, 1/3 of the Co2–Co2 pairs at 2.42 Å and all of the Co1–Ti pairs at 2.53 Å", "energy_meV_per_magnetic_atom": 127}, {"order": "spins opposed in all of the Co1–Co2 pairs at 2.40 Å, none of the Co2–Co2 pairs at 2.42 Å and all of the Co1–Ti pairs at 2.53 Å (0.4 μB on Ti)", "energy_meV_per_magnetic_atom": 180}]}, "structure": {"cell": {"a": 8.354, "c": 12.286}, "sites": [["Y", "6c", 0, 0, 0.3533], ["Ti", "6c", 0, 0, 0.1047], ["Co", "9d", 0.5, 0, 0.5], ["Co", "18f", 0.2899, 0, 0], ["Co", "18h", 0.1686, 0.8314, 0.1822]], "relaxed_in": "r²SCAN", "starting_structure": "a calculated one from the Alexandria database"}, "ground_state": {"method": "r²SCAN", "program": "dft", "energy_above_hull_meV_per_atom": 27}, "notes_on_the_results": {"notes": ["By their coarse meshes of k-points, the list's energies can be several meV off.", "The polarisation is averaged over about 0.1 eV, and is negative since it favours the minority spin.", "This is the lowest state found from 77 collinear starts. The list's distances and energies, per Co, are from rougher runs with fewer k-points, on the structure relaxed from parallel spins. Some spins of a parallel start turned over by themselves, so there is no relaxed parallel state to compare with. The list leaves out further states, from +153 up."]}}